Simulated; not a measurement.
{"formula": "Sn2P2O7", "space_group": "P2_1/c", "property": "surface energy and band edges", "of": {"face": "(0 1 1)", "termination": "Sn, with O at 0.42 Å beneath it as cut"}, "method": {"name": "r²SCAN on a slab", "program": "dft"}, "notes": ["The cut breaks 3.2 Sn–O (2.11 Å) bonds per nm², besides 6.5 Sn–O (2.77 Å) contacts, for the two new faces together.", "The slab is bare and stoichiometric. A learned potential (PET-OMat) chose its cut and starting positions, from which r²SCAN relaxed it, with its middle held.", "The values leave out spin–orbit coupling.", "The remaining notes are on the crystal's structure and ground state.", "The gap in r²SCAN is typically 20 to 30% too narrow, by our tests."], "caution": "Some of these results are doubtful; see the notes after them.", "values": {"surface_energy_J_per_m2": null, "ionisation_energy_eV": null, "electron_affinity_eV": null}, "structure": {"cell": {"a": 5.227, "b": 9.661, "c": 7.443, "beta": 115.21}, "sites": [["Sn", "4e", 0.3535, 0.1178, 0.6408], ["P", "4e", 0.116, 0.6079, 0.3917], ["O", "2a", 0, 0, 0], ["O", "4e", 0.0846, 0.2302, 0.171], ["O", "4e", 0.1033, 0.5367, 0.2047], ["O", "4e", 0.4147, 0.6454, 0.5359]], "relaxed_in": "r²SCAN", "starting_structure": "a calculated one from the Materials Project", "slab": {"atoms": 66, "thickness_A": 16.6, "surface_cell": {"a": 5.23, "b": 11.95, "gamma": 80.1}}}, "ground_state": {"method": "r²SCAN", "program": "dft", "energy_above_hull_meV_per_atom": 16, "magnetic_order": "none"}, "notes_on_the_results": {"notes": ["More than 3.5 Å below the face, neighbouring atoms move 0.6 Å against each other as the slab relaxes, so it may no longer be a piece of this crystal. So its figures are unreliable, and none is given as a value.", "The remaining notes are on the crystal's structure and ground state.", "The crystal lies 16 meV per atom above another structure of this formula, a measured one (COD 4000542) in space group P-1."], "on_the_method": {"known_error": "None applies, since it gives no value."}}, "run_times": {"this_property": ["The learned potential PET-OMat, first guess at the structure, which DFT may not use (22 atoms): 10 s on 4 vCPUs (Intel Xeon).", "The learned potential PET-OMat, screening and relaxations of candidate slabs, 6 runs: from 2.4 min (at most 128 atoms, 1 face) to 10 min (at most 128 atoms, 14 faces) on 16 vCPUs (Intel Xeon), summing to 29 min.", "r²SCAN relaxation in a fixed cell, 6 runs (cell with vacuum): from 36 s (44 atoms, 8 k-points, 8 steps) to 88 s (110 atoms, 4 k-points, 10 steps) on 16 vCPUs (AMD EPYC), summing to 5.5 min.", "r²SCAN single point, 9 runs: from 11 s (44 atoms, 12 k-points, cell with vacuum) to 8.2 min (132 atoms, 33 k-points, cell with vacuum) on 16 vCPUs, summing to 12 min.", "r²SCAN single point, 4 runs (22 atoms): from 7 s (36 k-points) to 17 s (63 k-points) on 4 vCPUs (AMD EPYC), summing to 50 s.", "r²SCAN single point with band energies, 3 runs (cell with vacuum): from 51 s (66 atoms, 8 k-points, bands at 22 k-points) to 83 s (110 atoms, 9 k-points, bands at 12 k-points) on 16 vCPUs (AMD EPYC), summing to 3.5 min.", "r²SCAN single point with band energies, 2 runs (22 atoms, bands at 1 k-point): 9 s (18 k-points) and 11 s (24 k-points) on 4 vCPUs (AMD EPYC).", "HSE06 single point with band energies (22 atoms, 18 k-points, bands at 5 k-points): 26 s on 16 vCPUs (AMD EPYC).", "Together these used 14 vCPU-hours.", "These runs were for 4 cuts of its faces together."]}}